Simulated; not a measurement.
{"material": "amorphous SiO₂/largely crystalline HfO₂ with an oxide layer of 75% Ta and 25% Cs", "family": "dipole layers between amorphous silica and largely crystalline hafnia", "design": {"dopant": "Ta", "codopant": "Cs", "share": 25}, "added_cations_1e14_per_cm2": {"Cs": 1.81, "Ta": 5.44}, "method": "Learned potentials made this structure. NEP89 quenched the two films, and PET-MAD relaxed them, and then, with every mass set to 25 u, melted the middle of the stack at 5000 K, held it at 3200 K for 4.5 ps, cooled it to 1400 K in 9 ps and then to 100 K, and relaxed it. r²SCAN at 500 eV (PAW, Γ point, dipole correction) then relaxed it for up to 12 steps, towards 0.12 eV/Å. Atoms tagged 0 stayed where the potentials put them, and those tagged 2 moved as one body. The undoped stacks' and crystalline oxides' values were calculated beforehand in the DFT code, with the same PAW files. A threshold shift is the vacuum step of a blank, which is the same stack with a layer of HfO₂, less this stack's.", "check_against_measurements": "This method missed its check: for six elements, differences between mean shifts were 0.32 V off, where 0.25 was allowed and predicting no change gives 0.44. That supports a large change's direction, and not its size. The other quantities are unchecked. No measured shift was compared for Cs.", "limits": "There is no silicon channel, gate metal or fixed charge, and the layer was put at the interface by hand. The potentials have no explicit long-range electrostatics. PET-MAD's energies favour large dipoles more than r²SCAN's do, so it probably exaggerates differences between layers. The slab's free faces can set its gap. The melt's height is fixed by an assumed volume for each oxide, which the added thickness mostly repeats.", "note": "This is one small glass. Its step scatters from glass to glass by 0.6 to 1.2 V, depending on the layer, so only the mean of many is a prediction. A state's shares are as the DFT code divides it among the atoms, and another division would give other shares.", "zero_of_the_shifts": "The blank only adds HfO₂ to HfO₂, which should shift nothing, yet its vacuum step lies 0.26 ± 0.05 V from that of the stack with no layer, for an unknown cause. So the zero of these shifts is unsure by about that much, and those from the blank were mostly more negative than the measured ones.", "threshold_shift_of_all_cells_V": {"mean": -0.837, "standard_error": 0.093, "cells": 128, "mean_from_the_stack_with_no_layer": -0.572}, "r2SCAN": {"vacuum_step_hafnia_less_silica_eV": 1.805, "slab_gap_eV": 1.938, "highest_filled_state_shares": {"O": 0.95, "Si": 0.0, "Hf": 0.04, "Ta": 0.01, "Cs": 0.0}, "lowest_empty_state_shares": {"O": 0.66, "Si": 0.33, "Hf": 0.0, "Ta": 0.0, "Cs": 0.01}, "threshold_shift_V": -3.171, "largest_force_left_eV_per_angstrom": 0.465, "dopants": {"Cs": {"effective_coordination_number": 6.83, "oxygen_bond_angstrom": 3.157, "share_of_its_oxygens_on_Si": 0.41, "share_of_its_oxygens_on_Hf": 0.29}, "Ta": {"effective_coordination_number": 5.05, "oxygen_bond_angstrom": 1.943, "share_of_its_oxygens_on_Si": 0.15, "share_of_its_oxygens_on_Hf": 0.62}}, "Si_O_Si_bridges": 45, "oxygens_on_one_Si": 5, "O_O_bonds": 0}, "structure_from_the_learned_potentials": {"cell_angstrom": [10.5, 10.5, 30.0], "elements": "O O O O O Si Si O Si Si Si Si O O O O O O Si O O O Si O Si Si O Si Si O O O O O O Si O O O O Si O O O O Si Si Si O O O Si Si Si O O O O O O O Si O O O Si O O Si Si O O Hf O O O Hf Hf O O O O Hf O O Hf O O Hf O Hf O O O Hf O O O O O Hf Hf O O O O O O O Hf O O O O O O O Hf Hf Hf Hf O O O O O Hf O O Hf Hf O O Hf Hf O O Hf Hf O Hf Hf O O O O Ta Ta O Cs Ta O Ta O Ta Ta O O O O O O O O Cs O O O", "tags": "000111011101001011000011101100111010001100010100101011000010011110001111122112112121112111222211122221122222211211121122211122222212112112111221111111111111111111111111", "positions_angstrom": [[0.65, 7.372, 8.66], [7.923, 1.244, 8.889], [8.606, 9.774, 5.876], [2.04, 2.9, 12.87], [0.668, 9.258, 10.427], [7.333, 7.376, 9.922], [7.054, 9.508, 6.319], [5.961, 8.289, 10.064], [8.215, 2.792, 9.196], [7.13, 6.152, 12.751], [3.577, 5.791, 7.251], [4.41, 8.16, 10.669], [9.646, 9.429, 8.184], [1.666, 3.479, 5.324], [8.793, 8.09, 10.126], [0.365, 2.667, 7.422], [10.276, 3.969, 12.213], [4.097, 6.537, 10.64], [6.63, 6.561, 7.054], [2.725, 1.775, 6.946], [2.504, 6.864, 6.652], [7.392, 6.573, 8.499], [1.585, 1.306, 12.802], [3.307, 9.148, 9.92], [6.988, 3.197, 12.082], [6.426, 0.661, 8.626], [5.468, 1.058, 9.927], [9.714, 2.574, 11.707], [10.016, 9.482, 6.616], [9.395, 3.806, 5.551], [9.508, 2.847, 10.107], [7.285, 6.332, 11.153], [2.366, 0.567, 11.505], [0.58, 0.2, 6.433], [5.512, 2.529, 12.092], [1.262, 1.297, 7.435], [8.175, 3.65, 7.864], [7.003, 2.709, 5.625], [6.917, 3.273, 10.29], [3.313, 7.07, 14.046], [0.353, 3.848, 6.276], [1.536, 0.612, 8.864], [5.041, 6.431, 7.343], [8.296, 6.772, 13.654], [3.737, 4.37, 6.505], [4.615, 7.829, 13.62], [5.783, 1.675, 5.934], [3.136, 2.977, 5.94], [8.225, 2.236, 12.326], [4.432, 2.27, 5.207], [4.303, 3.761, 10.062], [7.929, 3.869, 6.278], [3.349, 5.16, 10.182], [2.006, 10.179, 10.18], [6.676, 9.743, 7.892], [6.801, 7.912, 6.149], [5.627, 1.62, 7.569], [6.175, 0.134, 5.492], [5.739, 6.686, 13.306], [0.434, 5.36, 6.892], [0.163, 8.031, 6.199], [10.195, 8.495, 9.378], [0.058, 1.304, 12.131], [7.076, 4.529, 12.882], [4.461, 8.645, 12.203], [0.928, 6.899, 7.105], [2.892, 5.455, 8.682], [7.207, 5.324, 6.167], [5.283, 2.58, 10.472], [1.351, 4.347, 12.483], [2.111, 4.768, 11.09], [1.229, 5.643, 13.366], [10.355, 2.728, 19.444], [1.584, 0.171, 22.78], [10.328, 8.276, 24.79], [10.28, 6.758, 21.145], [10.285, 7.983, 19.155], [3.331, 1.588, 23.263], [10.251, 9.455, 20.637], [10.285, 1.376, 21.175], [6.833, 0.218, 24.735], [10.413, 1.016, 17.302], [10.329, 6.836, 23.266], [0.108, 4.295, 20.622], [8.436, 7.01, 19.263], [8.688, 5.507, 20.624], [5.08, 7.951, 22.976], [9.288, 10.099, 15.657], [1.61, 10.452, 20.661], [3.438, 1.31, 21.219], [5.081, 9.424, 24.365], [8.592, 5.422, 22.781], [3.331, 0.219, 24.736], [8.578, 7.948, 22.979], [3.503, 2.681, 19.541], [8.708, 9.379, 18.532], [0.688, 6.18, 18.691], [6.827, 8.277, 24.793], [5.08, 2.702, 22.973], [6.832, 5.467, 24.735], [5.081, 4.174, 24.364], [1.68, 5.88, 20.566], [2.49, 6.981, 16.684], [10.334, 5.468, 24.74], [3.331, 5.469, 24.738], [3.332, 8.278, 24.791], [8.592, 0.171, 22.781], [1.583, 5.421, 22.781], [10.333, 0.216, 24.738], [0.924, 10.15, 16.003], [6.767, 9.836, 17.049], [8.581, 2.7, 22.978], [3.448, 6.758, 21.27], [6.719, 9.332, 20.149], [0.891, 8.934, 17.722], [1.58, 7.949, 22.98], [10.355, 6.27, 15.902], [2.857, 8.217, 18.308], [3.329, 6.839, 23.265], [6.828, 6.838, 23.266], [1.581, 9.424, 24.366], [6.82, 6.146, 21.225], [1.669, 8.149, 20.018], [8.318, 3.836, 19.542], [5.086, 0.175, 22.78], [10.333, 3.027, 24.788], [8.581, 9.423, 24.365], [6.829, 3.028, 24.789], [1.584, 2.699, 22.976], [1.583, 4.173, 24.365], [8.541, 10.458, 20.655], [3.333, 3.027, 24.79], [3.413, 9.717, 19.856], [4.927, 5.62, 20.441], [6.83, 1.59, 23.265], [3.284, 3.661, 17.827], [3.007, 9.856, 16.672], [8.584, 4.173, 24.365], [5.064, 0.033, 20.603], [6.846, 1.358, 21.054], [6.889, 2.458, 19.144], [10.332, 1.586, 23.264], [5.082, 5.424, 22.779], [3.019, 4.245, 20.625], [0.624, 3.744, 17.929], [5.082, 1.073, 15.618], [4.918, 9.95, 16.276], [8.548, 6.299, 15.557], [7.906, 4.678, 15.665], [7.842, 9.839, 13.312], [1.631, 6.703, 14.979], [5.433, 3.776, 19.718], [6.83, 8.128, 18.405], [1.566, 0.638, 14.232], [1.97, 5.001, 17.524], [8.594, 0.41, 17.23], [5.192, 8.845, 14.716], [8.698, 1.31, 19.215], [5.858, 6.65, 18.961], [7.416, 1.94, 17.248], [0.975, 8.457, 14.864], [7.528, 7.334, 16.749], [2.055, 4.819, 15.67], [5.088, 1.305, 19.052], [5.018, 3.889, 15.495], [3.166, 6.137, 18.907], [4.897, 8.665, 17.96], [1.669, 1.592, 19.429]]}, "structure_after_r2SCAN": {"cell_angstrom": [10.5, 10.5, 30.0], "elements": "O O O O O Si Si O Si Si Si Si O O O O O O Si O O O Si O Si Si O Si Si O O O O O O Si O O O O Si O O O O Si Si Si O O O Si Si Si O O O O O O O Si O O O Si O O Si Si O O Hf O O O Hf Hf O O O O Hf O O Hf O O Hf O Hf O O O Hf O O O O O Hf Hf O O O O O O O Hf O O O O O O O Hf Hf Hf Hf O O O O O Hf O O Hf Hf O O Hf Hf O O Hf Hf O Hf Hf O O O O Ta Ta O Cs Ta O Ta O Ta Ta O O O O O O O O Cs O O O", "tags": "000111011101001011000011101100111010001100010100101011000010011110001111122112112121112111222211122221122222211211121122211122222212112112111221111111111111111111111111", "positions_angstrom": [[0.65, 7.372, 8.66], [7.923, 1.244, 8.889], [8.606, 9.774, 5.876], [2.219, 2.815, 12.812], [0.71, 9.254, 10.411], [7.399, 7.318, 9.945], [7.054, 9.508, 6.319], [6.012, 8.185, 10.12], [8.258, 2.792, 9.225], [7.509, 6.168, 12.656], [3.577, 5.791, 7.251], [4.438, 8.11, 10.695], [9.646, 9.429, 8.184], [1.666, 3.479, 5.324], [8.81, 8.129, 10.124], [0.365, 2.667, 7.422], [10.441, 3.963, 12.266], [4.126, 6.485, 10.647], [6.63, 6.561, 7.054], [2.725, 1.775, 6.946], [2.504, 6.864, 6.652], [7.392, 6.573, 8.499], [1.738, 1.244, 12.781], [3.353, 9.088, 9.876], [7.044, 3.245, 12.163], [6.426, 0.661, 8.626], [5.5, 1.062, 9.935], [9.815, 2.592, 11.766], [10.016, 9.482, 6.616], [9.395, 3.806, 5.551], [9.55, 2.829, 10.148], [7.578, 6.139, 11.024], [2.455, 0.539, 11.431], [0.58, 0.2, 6.433], [5.584, 2.549, 12.119], [1.262, 1.297, 7.435], [8.175, 3.65, 7.864], [7.003, 2.709, 5.625], [6.989, 3.263, 10.32], [4.051, 6.729, 13.985], [0.353, 3.848, 6.276], [1.536, 0.612, 8.864], [5.041, 6.431, 7.343], [8.835, 6.526, 13.475], [3.737, 4.37, 6.505], [5.015, 7.899, 13.565], [5.783, 1.675, 5.934], [3.136, 2.977, 5.94], [8.315, 2.331, 12.399], [4.432, 2.27, 5.207], [4.418, 3.758, 9.999], [7.929, 3.869, 6.278], [3.409, 5.109, 10.16], [2.067, 10.142, 10.15], [6.676, 9.743, 7.892], [6.801, 7.912, 6.149], [5.627, 1.62, 7.569], [6.175, 0.134, 5.492], [6.404, 7.212, 13.052], [0.434, 5.36, 6.892], [0.163, 8.031, 6.199], [10.21, 8.506, 9.389], [0.162, 1.309, 12.173], [7.014, 4.622, 12.905], [4.445, 8.634, 12.204], [0.928, 6.899, 7.105], [2.892, 5.455, 8.682], [7.207, 5.324, 6.167], [5.36, 2.581, 10.507], [1.551, 4.259, 12.451], [2.15, 4.595, 10.958], [1.678, 5.592, 13.263], [10.999, 2.343, 19.238], [2.278, -0.196, 22.649], [11.022, 7.909, 24.66], [10.931, 6.356, 21.0], [10.927, 7.574, 19.029], [4.025, 1.22, 23.133], [10.943, 9.089, 20.473], [10.967, 0.997, 21.032], [7.526, -0.15, 24.604], [11.052, 0.701, 17.254], [11.023, 6.469, 23.136], [0.888, 3.887, 20.393], [9.049, 6.618, 19.108], [9.353, 5.125, 20.492], [5.773, 7.583, 22.846], [9.973, 9.693, 15.618], [2.235, 10.19, 20.555], [4.113, 0.965, 21.074], [5.774, 9.056, 24.234], [9.285, 5.055, 22.65], [4.024, -0.149, 24.606], [9.271, 7.581, 22.848], [4.191, 2.341, 19.432], [9.337, 8.962, 18.408], [1.239, 5.766, 18.516], [7.52, 7.909, 24.662], [5.774, 2.334, 22.842], [7.526, 5.099, 24.605], [5.774, 3.806, 24.233], [2.362, 5.48, 20.442], [3.167, 6.689, 16.586], [11.027, 5.1, 24.61], [4.024, 5.101, 24.607], [4.025, 7.911, 24.66], [9.285, -0.197, 22.65], [2.276, 5.053, 22.65], [11.026, -0.151, 24.607], [1.595, 9.905, 16.004], [7.409, 9.524, 16.902], [9.274, 2.332, 22.847], [4.164, 6.399, 21.115], [7.367, 8.948, 20.029], [1.564, 8.585, 17.658], [2.274, 7.582, 22.849], [10.98, 6.236, 15.765], [3.511, 7.818, 18.278], [4.023, 6.471, 23.135], [7.522, 6.47, 23.136], [2.274, 9.056, 24.235], [7.51, 5.736, 21.085], [2.313, 7.6, 19.889], [8.99, 3.417, 19.479], [5.779, -0.193, 22.649], [11.026, 2.659, 24.657], [9.275, 9.055, 24.235], [7.522, 2.66, 24.659], [2.277, 2.332, 22.846], [2.277, 3.805, 24.234], [9.212, 10.055, 20.566], [4.027, 2.66, 24.659], [4.003, 9.32, 19.822], [5.611, 5.218, 20.377], [7.523, 1.222, 23.134], [3.698, 3.245, 17.742], [3.598, 9.735, 16.694], [9.278, 3.805, 24.234], [5.698, -0.368, 20.492], [7.499, 0.972, 20.924], [7.548, 2.065, 19.056], [11.026, 1.218, 23.133], [5.775, 5.056, 22.648], [3.831, 3.879, 20.581], [1.063, 3.378, 17.644], [5.641, 1.086, 15.857], [5.49, 9.911, 16.355], [9.189, 6.054, 15.373], [8.772, 4.354, 15.383], [8.357, 9.771, 13.428], [2.312, 6.509, 14.909], [6.098, 3.434, 19.399], [7.451, 7.778, 18.284], [1.85, 0.518, 14.163], [2.446, 4.621, 17.368], [9.235, 0.043, 17.154], [5.459, 9.008, 14.63], [9.342, 0.882, 19.113], [6.428, 6.347, 18.865], [8.118, 1.61, 17.149], [1.82, 8.301, 14.738], [8.024, 6.926, 16.566], [2.587, 4.562, 15.502], [5.737, 0.886, 18.914], [5.886, 4.018, 16.02], [3.722, 5.692, 18.748], [5.53, 8.408, 17.882], [2.336, 1.288, 19.3]]}, "run_times": ["melt and quench of 2 cells with the learned potential PET-MAD, 64 runs (168 atoms): 2,110 to 6,771 s each on 4 vCPUs (AMD EPYC, Intel Xeon).", "r²SCAN relaxation, 128 runs (168 atoms): 144 to 1,174 s each on 16 vCPUs (AMD EPYC, Intel Xeon).", "HSE06 single point, 4 runs (168 atoms): 467 to 1,101 s each on 16 vCPUs (AMD EPYC)."]}